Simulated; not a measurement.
{"formula": "HfZrTiNi4As4", "space_group": "Pm", "property": "orbital make-up of the electronic states", "method": {"name": "r²SCAN, with Löwdin's projections of the states", "program": "our DFT code", "known_error": "In our tests on 61 crystals, our DFT code and VASP agreed within 0.05 eV on a centre and 1 point on a share nine times in ten, but another choice of orbitals often changes a share by 10 to 60% of itself, and typically moves a centre by 0.1 eV, or by 0.3 for an early metal's d and 0.7 for a metal's p."}, "notes": ["Our DFT code projects the states on free atoms' orbitals, made orthogonal by Löwdin's method, and our own script averages over energy, so counts and shares are approximate.", "A shell's centre is the mean energy of the middle 80% of its filled states, over all its element's atoms, and its marks are the means around their 10% and 90% points. Its count includes its share of the bonds, so a formally empty shell has one too.", "Energies are from the Fermi level, and states are counted down to −12 eV, or −17 for Hf 5d, Zr 4d, Ti 3d, As 4s and As 4p. A shell may have gaps between its marks, so its centre is a mean and needn't be a level. Weight in a distant band can pull a mark far out, and the centre too.", "Densities of states are of both spins, and are converged to about 5%, except beside narrow peaks and in dips. Those at the Fermi level are averaged over about 0.1 eV, so beside a steep edge they take in its tail.", "The rest of the states lies in shells that aren't named, such as most elements' outer s, or in no orbital, as between the atoms. Most metals' empty p shells aren't projected on, so their neighbours' counts and shares take in part of that weight.", "These states are calculated without spin–orbit coupling, which would split Hf 5d."], "structure": {"cell": {"a": 6.399, "b": 3.75, "c": 7.114, "beta": 90.16}, "sites": [["Hf", "1a", 0, 0, 0], ["Zr", "1a", 0.4945, 0, 0.1448], ["Ti", "1b", 0.9495, 0.5, 0.6284], ["Ni", "1a", 0.0866, 0, 0.3802], ["Ni", "1a", 0.6064, 0, 0.7607], ["Ni", "1b", 0.3175, 0.5, 0.8753], ["Ni", "1b", 0.8354, 0.5, 0.2592], ["As", "1a", 0.2372, 0, 0.6824], ["As", "1a", 0.7178, 0, 0.4516], ["As", "1b", 0.21, 0.5, 0.2166], ["As", "1b", 0.705, 0.5, 0.9331]], "relaxed_in": "r²SCAN", "starting_structure": "a calculated one from the Open Quantum Materials Database"}, "values": {"filled_shells": {"Hf 5d": {"electrons_per_atom": 3.2, "centre_eV": -3.33, "lower_mark_eV": null, "upper_mark_eV": -0.7}, "Zr 4d": {"electrons_per_atom": 3.2, "centre_eV": -3.08, "lower_mark_eV": null, "upper_mark_eV": -0.7}, "Ti 3d": {"electrons_per_atom": 2.9, "centre_eV": -2.35, "lower_mark_eV": -6.0, "upper_mark_eV": -0.5}, "Ni 3d": {"electrons_per_atom": 8.9, "centre_eV": -2.32, "lower_mark_eV": -4.2, "upper_mark_eV": -1.0}, "As 4s": {"electrons_per_atom": 1.6, "centre_eV": -12.3, "lower_mark_eV": -13.2, "upper_mark_eV": -8.6}, "As 4p": {"electrons_per_atom": 3.8, "centre_eV": -4.5, "lower_mark_eV": -6.6, "upper_mark_eV": -1.6}}, "states_at_the_fermi_level_per_eV_per_atom": 0.2, "mean_states_per_eV_per_atom_in_ranges_from_the_fermi_level": {"−1.5 to 0 eV": 0.66, "−0.3 to 0 eV": 0.19, "0 to 0.3 eV": 0.61, "0 to 1.5 eV": 0.61}, "shares_at_the_fermi_level_percent": {"Ni 3d": 34, "Ti 3d": 24, "Zr 4d": 13, "Hf 5d": 12, "As 4p": 12, "As 4s": 1, "the rest": 5}, "states_at_the_fermi_level_per_eV_per_atom_of_its_element": {"Hf 5d": 0.26, "Zr 4d": 0.29, "Ti 3d": 0.52, "Ni 3d": 0.19, "As 4s": 0.005, "As 4p": 0.065}}, "ground_state": {"method": "r²SCAN", "program": "our DFT code", "energy_above_hull_meV_per_atom": 34, "magnetic_order": "none"}, "notes_on_the_results": {"notes": ["Part of Hf 5d lies far down, among the s bands, which pull its lower mark down to −8.8 eV, so that isn't given as a value.", "Part of Zr 4d lies far down, among the s bands, which pull its lower mark down to −8.2 eV, so that isn't given as a value.", "Within 1.5 eV of the Fermi level the density of states, per eV and atom and averaged over about 0.1 eV, is highest (1.05) at the lower end of that range. Within 1.5 eV of the Fermi level it is lowest (0.18) at −0.10 eV."]}, "run_times": {"this_property": ["Our DFT code, r²SCAN single point with density of states (11 atoms, 300 k-points, 1,782-point k-mesh for the density of states): 97 s on 16 vCPUs (AMD EPYC)."]}}